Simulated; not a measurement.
{"formula": "La2Pd4AgAl3", "space_group": "P-4m2", "property": "electric field gradients and quadrupole couplings", "method": {"name": "r²SCAN", "program": "our DFT code", "known_error": "In our tests on 74 crystals, 83 quadrupole couplings of various elements lay typically 10% from the measured ones, and within 25% four times in five, though small ones can be far off."}, "notes": ["The gradients are for atoms at rest. Vzz is the tensor's principal value of largest size. A coupling is the size of eQVzz/h, for the isotope's tabulated quadrupole moment Q (Stone, IAEA, INDC(NDS)-0833, 2021). A site's number counts its element's sites in the structure's order."], "caution": "Some of these results are doubtful; see the notes after them.", "structure": {"cell": {"a": 4.363, "c": 10.546}, "sites": [["La", "2g", 0, 0.5, 0.2492], ["Pd", "1a", 0, 0, 0], ["Pd", "1b", 0.5, 0.5, 0], ["Pd", "2g", 0, 0.5, 0.6482], ["Ag", "1c", 0.5, 0.5, 0.5], ["Al", "1d", 0, 0, 0.5], ["Al", "2g", 0, 0.5, 0.8848]], "relaxed_in": "r²SCAN", "starting_structure": "a calculated one from the Alexandria database"}, "values": {"sites": {"La": {"Vzz_1e21_V_per_m2": -4.94, "asymmetry": 0.67, "isotope": "139La", "quadrupole_coupling_size_MHz": 24.6, "highest_NQR_line_MHz": 5.02}, "Pd1": {"Vzz_1e21_V_per_m2": 5.13, "asymmetry": 0.0, "isotope": "105Pd", "quadrupole_coupling_size_MHz": 81.9, "highest_NQR_line_MHz": 24.6}, "Pd2": {"Vzz_1e21_V_per_m2": 4.55, "asymmetry": 0.0, "isotope": "105Pd", "quadrupole_coupling_size_MHz": 72.7, "highest_NQR_line_MHz": 21.8}, "Pd3": {"Vzz_1e21_V_per_m2": -4.25, "asymmetry": 0.91, "isotope": "105Pd", "quadrupole_coupling_size_MHz": 67.9, "highest_NQR_line_MHz": 18.2}, "Ag": {"Vzz_1e21_V_per_m2": 4.14, "asymmetry": 0.0}, "Al1": {"Vzz_1e21_V_per_m2": -1.64, "asymmetry": 0.0, "Vzz_axis": "along c", "isotope": "27Al", "quadrupole_coupling_size_MHz": 5.81, "highest_NQR_line_MHz": 1.74}, "Al2": {"Vzz_1e21_V_per_m2": -0.77, "asymmetry": 0.04, "Vzz_axis": "along c (towards a neighbouring Pd)", "isotope": "27Al", "quadrupole_coupling_size_MHz": 2.73, "highest_NQR_line_MHz": 0.818}}}, "ground_state": {"method": "r²SCAN", "program": "our DFT code", "energy_above_hull_meV_per_atom": 48, "magnetic_order": "none"}, "notes_on_the_results": {"notes": ["By Löwdin's projections, Al1's p orbital along the axis of Vzz holds 0.80 electrons, and the two across it 0.74 each on average; Al2's p orbital along the axis of Vzz holds 0.79 electrons, and the two across it 0.74 each on average. These counts move charge from anions to cations, so they compare only between sites with like neighbours, and to about 0.03 electron. In our tests an imbalance of under 0.2 electron followed the gradient poorly.", "The gradient at Pd1, Pd2 and Pd3 is what is left of large parts that cancel. In our repeats of gradients over 0.3 × 10²¹ V/m² that passed our other checks, our DFT code's and VASP's sizes differed by over a quarter at 3 of 36 sites of Pd and 12 of 55 of Pt.", "At La, Pd1, Pd2, Pd3 and Ag, a coarser mesh of k-points may change the gradient by up to a quarter, or by 0.04 × 10²¹ V/m² where it is small.", "Where the asymmetry is near 1, Vzz's sign and axis say little."]}, "run_times": {"this_property": ["Our DFT code, r²SCAN single point with electric field gradients, 2 runs (10 atoms): 16 s (968 k-points) and 22 s (1,960 k-points) on 16 vCPUs (AMD EPYC).", "Our DFT code, r²SCAN single point (10 atoms, 432 k-points): 28 s on 4 vCPUs (AMD EPYC).", "Together these used 12 vCPU-minutes."]}}